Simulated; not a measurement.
{"subject": "In₂O₃ with Tl on 6.25% of the In sites (1.9×10²¹ cm⁻³)", "series": ["Dopants on 6.25% of the In sites of In₂O₃ (1.9×10²¹ cm⁻³)", "Tl on In in In₂O₃"], "host": {"name": "In₂O₃", "space_group": "Ia-3", "conventional_vectors_ang": {"a": [0.0, 0.0, -10.157], "b": [0.0, 10.157, 0.0], "c": [10.157, 0.0, 0.0]}, "about": "Its lattice was relaxed beforehand in our DFT code, with r²SCAN.", "conduction_edge_at": "Γ", "valence_edge_at": "0.19 of the way from Γ to H"}, "cell": {"about": "One neutral dopant in a periodic cell with the undoped lattice, so the dopants form an ordered array, all of them substitutional, with no pairs, clusters or compensating defects. It doesn't show whether so much can be dissolved, or how much of it would be active in a real sample. In particular, one neutral dopant can't form a negative DX centre by taking another's electron.", "formula": "In15O24Tl", "nearest_dopants_apart_ang": 8.8, "vectors_ang": [[-5.078, 5.078, 5.078], [5.078, -5.078, 5.078], [5.078, 5.078, -5.078]]}, "structure": {"method": "r²SCAN in VASP 6.6.1 (our patched build), on a k-mesh of 3×3×3, through Γ, with our own optimiser. PBEsol first relaxed 12 starts with no symmetry in a cell of 80 atoms: the dopant on each of the 2 distinct sites, and on the best one or two, with its neighbours moved out or in, with a bond broken in either of two ways, and shaken. r²SCAN then relaxed the lowest few there, each with the symmetry that it nearly had, and the best once more with no symmetry and a bond stretched. The lowest, and up to three others that might be lower at this concentration, were then relaxed in this cell. A form with less symmetry is taken only if it's lower by about 0.03 eV. In r²SCAN, a dopant whose valence differs from the replaced atom's began with a moment, and unless one is given lost it, or was lower without it. A hybrid's own relaxation, which wasn't run, might trap a carrier that this leaves free.", "site": "In 24d, beside 6 O", "point_group": "2", "keeps_the_site's_symmetry": true, "dopant's_move_ang": 0.01, "bonds_ang": ["O 2.193", "O 2.193", "O 2.294", "O 2.294", "O 2.297", "O 2.297"], "the_replaced_atom's_bonds_ang": ["O 2.135", "O 2.135", "O 2.205", "O 2.205", "O 2.228", "O 2.228"], "atoms_near_the_dopant_ang": ["Tl 0.000 0.000 0.000", "O -1.570 -1.004 -1.156", "O -1.570 1.004 1.156", "O 0.845 -1.379 1.626", "O 0.845 1.379 -1.626", "O 1.260 1.473 1.231", "O 1.260 -1.473 -1.231", "In 2.222 0.005 2.545", "In 2.222 -0.005 -2.545", "In -0.340 2.206 2.554", "In -0.340 -2.206 -2.554", "In 2.220 2.544 -0.355", "In 2.220 -2.544 0.355", "O 3.558 0.964 -1.113", "O 3.558 -0.964 1.113", "In -2.886 -0.007 -2.556", "In -2.886 0.006 2.556", "In -2.882 2.552 0.337", "In -2.882 -2.552 -0.337", "In -0.329 2.892 -2.548", "In -0.329 -2.892 2.548", "O -1.441 -1.338 3.497", "O -1.441 1.337 -3.497", "O 0.867 -0.967 -3.966", "O 0.867 0.966 3.966"], "other_forms": [{"energy_over_it_eV": 0.06, "site": "In 8b, beside 6 O", "point_group": "-3", "keeps_the_site's_symmetry": true, "dopant's_move_ang": 0.0, "bonds_ang": ["O 2.261", "O 2.261", "O 2.261", "O 2.261", "O 2.261", "O 2.261"]}], "notes": ["Another site or form lies close, and the other methods might prefer it."]}, "lattice_strain": {"method": "r²SCAN in VASP 6.6.1 (our patched build): the doped cell's stress, less the undoped cell's and corrected for the plane waves' cutoff and the forces left on its atoms, over the host's stiffness. This is the strain that would free the cell, to first order, averaged over the dopant's orientations. It includes the free carriers' own effect. The bands below are at the undoped lattice, and the gap's further change is the undoped host's under this strain, in r²SCAN.", "known_error": "Against measured lattices, for 17 dopants in Si, Ge, diamond, GaAs, GaSb and two oxides, the median error in the strain over the dopants' density was 0.25 Å³, or 9%, with every sign right, which passed our check. In those oxides, Nb's in SrTiO₃ was 1% too large, and Sn's in In₂O₃ 37% too small. It has no layered host.", "mean_linear_strain_percent": 0.274, "linear_strain_over_the_dopants'_density_ang3": 1.44, "gap's_further_change_eV": -0.047}, "bands": {"method": "Each method is a self-consistent run in VASP 6.6.1 (our patched build) on the structure above, with a Gaussian smearing of 0.08 eV and no spin–orbit coupling. Our own script unfolds its orbitals by projecting them on the host's Bloch states. A doped cell's band edge is where most of the weight of the host's edge state has gone, so the dopant's own states may lie in the gap beyond it. Where the dopant splits degenerate states, an edge or valley is the mean of those that fold onto one k-point of the cell. Changes are from the same cell with no dopant, and an edge's own shift is against the mean potential at the cores of the host's atoms beyond the dopant's neighbours. A share on an atom is that of the weight within all the atoms' spheres. Carriers count as free where over half of their orbital (or 35%, if that gives a whole number of them) lies on the host's few states nearest the edge, or nearly all on its nearest dozen, and the edge itself holds some. Two filled orbitals that share one such state evenly count as one. The plane waves reach 430 eV, with the PAW files In_d_GW, O_GW and Tl_d_GW. Levels are from the doped cell's valence edge, and their ranges are over the k-points that were run. The dopant's own are the states with over a quarter of their weight on it, within the energies that were looked at.", "known_error": "For 11 isovalent dopants in tetrahedral hosts and In₂O₃, HSE06's change of gap, with the lattice free, always had the measured sign, and a median error of 0.02 eV, or 18% (15 to 34% in the meta-GGAs). It missed our check on the differences between one host's dopants. In our tests on F in ZnO and Al in Si, a cutoff of 620 eV with finer grids moved the meta-GGAs' change of gap, Fermi level and mass by at most 1%. For Al in 54 atoms of Si, a finer k-mesh moved HSE06's by 3%, 1% and under 1%. The array's shape matters. For 147 dopants in two shapes of cell, scaled to one concentration, r²SCAN's change of gap differed by a median of 0.012 eV (28% of it), and for one in ten by over 0.04 eV, or more than its own size. ", "HSE06, a screened hybrid": {"k_mesh": "2×2×2, shifted off Γ", "spin": "It was run without spin.", "outcome": "It gives no free carriers.", "undoped_gap_eV": 2.587, "gap_change_eV": -0.151, "conduction_edge": {"shift_eV": -0.14, "weight_kept_percent": 98, "on_the_dopant_percent": 7.9}, "valence_edge": {"shift_eV": 0.01, "weight_kept_percent": 98, "on_the_dopant_percent": 1.3, "split_between": [{"shift_eV": -0.008, "weight_percent": 74}, {"shift_eV": 0.101, "weight_percent": 22}]}, "gap_between_the_cell's_filled_and_empty_bands_at_the_k_points_run_eV": 2.346, "conduction_band_at_the_level_that_one_electron_for_each_dopant_would_reach": {"slope_over_the_undoped_band's": 0.98, "with_only_the_seven_nearest_put_down_to_the_array": 0.98, "with_the_array's_own_slowing": 0.89, "weight_kept_percent": 89, "on_the_dopant_percent": 14.0, "mostly_in_its_shell": "s", "on_the_replaced_atom_when_undoped_percent": 3.2}, "dopant's_own_levels": [{"shell": "s", "lies": "in the conduction band", "mean_eV": 5.4, "range_eV": [5.39, 5.41], "filled_percent": 0, "on_the_dopant_percent": 35}], "energies_looked_at_eV": [-1.1, 5.9], "notes": ["The cell's own gap is narrower than that between these edges, since other states lie between them."]}, "r²SCAN, a meta-GGA": {"k_mesh": "5×5×5, through Γ", "spin": "It was run without spin.", "outcome": "It gives no free carriers.", "undoped_gap_eV": 1.647, "gap_change_eV": -0.145, "conduction_edge": {"shift_eV": -0.134, "weight_kept_percent": 98, "on_the_dopant_percent": 7.0}, "valence_edge": {"shift_eV": 0.011, "weight_kept_percent": 98, "on_the_dopant_percent": 1.2, "split_between": [{"shift_eV": -0.003, "weight_percent": 74}, {"shift_eV": 0.089, "weight_percent": 22}]}, "gap_between_the_cell's_filled_and_empty_bands_at_the_k_points_run_eV": 1.425, "conduction_band_at_the_level_that_one_electron_for_each_dopant_would_reach": {"slope_over_the_undoped_band's": 0.96, "with_only_the_seven_nearest_put_down_to_the_array": 0.96, "with_the_array's_own_slowing": 0.87, "weight_kept_percent": 87, "on_the_dopant_percent": 14.0, "mostly_in_its_shell": "s", "on_the_replaced_atom_when_undoped_percent": 3.4}, "notes": ["The cell's own gap is narrower than that between these edges, since other states lie between them."]}, "TASK, a meta-GGA made for band gaps": {"k_mesh": "5×5×5, through Γ", "spin": "It was run without spin.", "outcome": "It gives no free carriers.", "undoped_gap_eV": 2.665, "gap_change_eV": -0.24, "conduction_edge": {"shift_eV": -0.226, "weight_kept_percent": 95, "on_the_dopant_percent": 12.0}, "valence_edge": {"shift_eV": 0.014, "weight_kept_percent": 98, "on_the_dopant_percent": 1.3, "split_between": [{"shift_eV": 0.0, "weight_percent": 75}, {"shift_eV": 0.093, "weight_percent": 21}]}, "gap_between_the_cell's_filled_and_empty_bands_at_the_k_points_run_eV": 2.346, "conduction_band_at_the_level_that_one_electron_for_each_dopant_would_reach": {"slope_over_the_undoped_band's": 0.9, "with_only_the_seven_nearest_put_down_to_the_array": 0.89, "with_the_array's_own_slowing": 0.66, "weight_kept_percent": 66, "on_the_dopant_percent": 27.0, "mostly_in_its_shell": "s", "on_the_replaced_atom_when_undoped_percent": 3.3}, "notes": ["The cell's own gap is narrower than that between these edges, since other states lie between them."]}, "LAK, a meta-GGA made for gaps and bonding": {"k_mesh": "5×5×5, through Γ", "spin": "It was run without spin.", "outcome": "It gives no free carriers.", "undoped_gap_eV": 1.915, "gap_change_eV": -0.159, "conduction_edge": {"shift_eV": -0.149, "weight_kept_percent": 98, "on_the_dopant_percent": 8.0}, "valence_edge": {"shift_eV": 0.01, "weight_kept_percent": 98, "on_the_dopant_percent": 1.2, "split_between": [{"shift_eV": -0.005, "weight_percent": 75}, {"shift_eV": 0.09, "weight_percent": 21}]}, "gap_between_the_cell's_filled_and_empty_bands_at_the_k_points_run_eV": 1.677, "conduction_band_at_the_level_that_one_electron_for_each_dopant_would_reach": {"slope_over_the_undoped_band's": 0.96, "with_only_the_seven_nearest_put_down_to_the_array": 0.95, "with_the_array's_own_slowing": 0.85, "weight_kept_percent": 85, "on_the_dopant_percent": 16.0, "mostly_in_its_shell": "s", "on_the_replaced_atom_when_undoped_percent": 3.4}, "notes": ["The cell's own gap is narrower than that between these edges, since other states lie between them."]}, "agreement": "The methods agree on the number of free carriers. At the undoped lattice the gap narrows in HSE06, r²SCAN, TASK and LAK."}, "run_times": ["PBEsol relaxation of a doped cell in VASP, 12 runs (80 atoms): 260 to 904 s each on 8 vCPUs (AMD EPYC, Intel Xeon).", "r²SCAN relaxation of a doped cell in VASP, 3 runs (80 atoms): 1,145 to 3,430 s each on 32 vCPUs (AMD EPYC, Intel Xeon).", "r²SCAN relaxation of a doped cell in VASP, 2 runs (40 atoms): 1,011 to 1,154 s each on 16 vCPUs (Intel Xeon).", "r²SCAN stress of the doped cell in VASP (40 atoms): 1,559 s on 32 vCPUs (AMD EPYC).", "r²SCAN stress of the undoped cell in VASP (40 atoms): 1,062 s on 16 vCPUs (AMD EPYC).", "r²SCAN bands of the doped cell in VASP (40 atoms): 943 s on 32 vCPUs (AMD EPYC).", "r²SCAN bands of the undoped cell in VASP (40 atoms): 1,130 s on 16 vCPUs (AMD EPYC).", "TASK bands of the doped cell in VASP (40 atoms): 1,688 s on 32 vCPUs (Intel Xeon).", "TASK bands of the undoped cell in VASP (40 atoms): 788 s on 16 vCPUs (AMD EPYC).", "LAK bands of the doped cell in VASP (40 atoms): 1,530 s on 32 vCPUs (AMD EPYC).", "LAK bands of the undoped cell in VASP (40 atoms): 787 s on 16 vCPUs (AMD EPYC).", "HSE06 bands of the doped cell in VASP (40 atoms): 1,871 s on 32 vCPUs (AMD EPYC).", "HSE06 bands of the undoped cell in VASP (40 atoms): 1,181 s on 32 vCPUs (AMD EPYC)."]}